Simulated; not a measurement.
{"formula": "ZrNI", "space_group": "R-3m", "property": "Seebeck coefficient against doping and temperature", "of": {"carriers": "electrons"}, "method": {"name": "Boltzmann equation at a constant relaxation time, on HSE06's bands with spin–orbit coupling, as our own script fitted them to its levels and r²SCAN's", "program": "The DFT code and BoltzTraP2 26.3.1", "known_error": "In our tests on 16 doped crystals with gaps under 1 eV in r²SCAN, it missed 66 measured coefficients by 20 μV/K in the median, and nine in ten by under 70. Our checks add no k-points between the lines that a note describes, so a value can occasionally be off by several times what they show, above all where many bands cross near an edge, as in a supercell."}, "notes": ["Each mass is that of one parabolic band with as many electrons and the same conductivity or Seebeck coefficient. Those are of the electrons alone, and count the undoped crystal's own among them.", "While one sign of carrier conducts, the coefficient depends on how the relaxation time changes with energy, and not on its length. The second set of values has scattering in proportion to the density of states, which in doped crystals missed measurements by more, nearly always falling short, and sometimes had the wrong sign.", "The highest power factor is sought among the dopings of 10¹⁷ to 10²¹ per cm³ that give the coefficient the carriers' own sign, and leave the Fermi level within 0.5 eV of the gap.", "Doping only moves the Fermi level in the static crystal's bands, which is crude at 10²¹ per cm³. Phonon drag and polarons are left out, and whether the crystal can be so doped or so heated isn't calculated.", "The remaining notes are on the crystal's structure and ground state.", "A real form can lie above another if it is made at high pressure or temperature. DFT can also misrank two forms, as r²SCAN puts rutile above anatase, and hcp Co above bcc.", "With spin–orbit coupling a gap in r²SCAN+rVV10 is usually too narrow, so it needn't be nearer the real one than the gap without."], "caution": "Some of these results are doubtful; see the notes after them.", "values": {"net_doping_per_cm3": [1e+18, 1e+19, 1e+20, 1e+21], "seebeck_coefficient_microvolt_per_K": {"300 K": [-577, -378, -181, -31], "600 K": [-636, -438, -240, -60], "900 K": [-622, -472, -274, -85]}, "seebeck_coefficient_with_scattering_by_density_of_states_microvolt_per_K": {"300 K": [-577, -378, -181, -31], "600 K": [-636, -438, -240, -59], "900 K": [-545, -470, -273, -82]}, "seebeck_coefficient_by_axis_microvolt_per_K": {"a": {"300 K": [-577, -378, -181, -31], "600 K": [-637, -438, -240, -60], "900 K": [-624, -473, -275, -85]}, "c": {"300 K": [-567, -369, -170, null], "600 K": [null, null, null, null], "900 K": [null, null, null, null]}}, "conductivity_over_relaxation_time_1e18_per_ohm_m_s": {"300 K": [0.036, 0.36, 3.6, 36], "600 K": [0.036, 0.36, 3.6, 35], "900 K": [0.038, 0.36, 3.6, 35]}, "conductivity_over_relaxation_time_by_axis_1e18_per_ohm_m_s": {"a": {"300 K": [0.053, 0.53, 5.3, 53], "600 K": [0.053, 0.53, 5.3, 53], "900 K": [0.056, 0.53, 5.3, 53]}, "c": {"300 K": [0.0011, 0.011, 0.11, null], "600 K": [null, null, null, null], "900 K": [null, null, null, null]}}, "undoped_seebeck_coefficient_microvolt_per_K": {"600 K": 136, "900 K": 62}, "undoped_seebeck_coefficient_with_scattering_by_density_of_states_microvolt_per_K": {"600 K": 644, "900 K": 367}, "undoped_seebeck_coefficient_by_axis_microvolt_per_K": {"a": {"600 K": 109, "900 K": 46}, "c": {"600 K": 791, "900 K": 532}}, "undoped_conductivity_over_relaxation_time_1e18_per_ohm_m_s": {"600 K": 0.00025, "900 K": 0.013}, "undoped_conductivity_over_relaxation_time_by_axis_1e18_per_ohm_m_s": {"a": {"600 K": 0.00036, "900 K": 0.019}, "c": {"600 K": 3e-05, "900 K": 0.0013}}, "undoped_carriers_of_each_sign_per_cm3": {"600 K": 2900000000000000.0, "900 K": 1.6e+17}, "fermi_level_above_the_conduction_band_bottom_eV": {"300 K": [-0.12, -0.06, 0.01, 0.23], "600 K": [-0.28, -0.16, -0.03, 0.23], "900 K": [-0.45, -0.27, -0.08, 0.23]}, "conductivity_mass_in_electron_masses": {"300 K": [0.79, 0.79, 0.79, 0.79], "600 K": [0.79, 0.79, 0.79, 0.79], "900 K": [0.79, 0.79, 0.79, 0.8]}, "seebeck_mass_in_electron_masses": {"300 K": [1.9, 1.9, 1.7, 1.0], "600 K": [1.5, 1.5, 1.5, 1.0], "900 K": [1.3, 1.3, 1.3, 0.99]}, "highest_power_factor_over_relaxation_time_1e10_W_per_m_K2_s": {"300 K": 12, "600 K": 23, "900 K": 35}, "doping_at_that_power_factor_per_cm3": {"300 K": 1e+20, "600 K": 2e+20, "900 K": 4e+20}, "seebeck_coefficient_at_that_power_factor_microvolt_per_K": {"300 K": -168, "600 K": -168, "900 K": -166}, "gap_of_these_bands_eV": 1.07}, "structure": {"cell": {"a": 3.724, "c": 31.555}, "sites": [["Zr", "6c", 0, 0, 0.207], ["N", "6c", 0, 0, 0.1392], ["I", "6c", 0, 0, 0.3899]], "relaxed_in": "r²SCAN+rVV10", "starting_structure": "a calculated one from the Materials Project"}, "ground_state": {"method": "r²SCAN+rVV10", "program": "dft", "energy_above_hull_meV_per_atom": 13, "magnetic_order": "none"}, "notes_on_the_results": {"notes": ["The bands are r²SCAN's, corrected by a fit to HSE06's own levels at 49 k-points. Near the edges the fit misses a point that is left out of it by about 1 meV, on average.", "The bands have a gap of 1.07 eV, against a gap of 0.62 eV in r²SCAN with spin–orbit coupling.", "Within 0.3 eV of their bottom, the conduction bands have minima at a point near k = (0.33, 0.33, 0.21) (2 valleys). Here k is in the reciprocal axes of the conventional cell. Valleys with a barrier of under 15 meV between them count as one. Where two bands cross, the interpolation can make the crossing look like a valley.", "The sums count the calculated bands' states within 1.2 eV of the band edges, with BoltzTraP2's limit on the Fermi function's argument (fd._FD_XMAX) set to 60. For the second set, our script finds the mean squared velocity at each energy in bins of 0.005 meV, on up to eight randomly shifted k-meshes.", "BoltzTraP2 interpolated the bands from 317 k-points that symmetry leaves distinct, and misses further points near the edges by about 1 meV. The crystal's lattice planes lie up to 10.5 Å apart, so each k-point near a band edge was put on a line of 12 across the zone, at right angles to those planes. As a check, the sums were repeated with lines of half as many, and with a Fourier series that is smoother from one line to the next, each time with other random shifts. That changes the given tables of Seebeck coefficients and conductivities by 2% or less, with a coefficient's size taken as at least 86 μV/K and at most 500. The values along an axis are null wherever it conducts under 2% as well as the best, since the fit's errors of a few meV can exceed the bands' own dispersion along it.", "The undoped crystal's own electrons and holes change the coefficient by 10 μV/K or more up to 10¹⁸ per cm³ at 900 K, and the second set's often at heavier doping and lower temperature too. Those values hang on the gap, and on giving electrons and holes the same relaxation time.", "The undoped values hang on the gap, and the coefficient above all on the assumption that electrons and holes have the same relaxation time. At 600 K they hold only for a perfect crystal, since a real one's defects can outnumber so few carriers. At 300 K so few carriers cross the gap that they aren't given.", "The values without an axis are for grains of all orientations side by side. It can conduct under 5% as well along c as it does at best, so the coefficient there is of little use, and a few carriers of the other sign can set it.", "The remaining notes are on the crystal's structure and ground state.", "The crystal lies 13 meV per atom above another structure of this formula, one from the Materials Project in space group Pmmn.", "At its size, the gap in r²SCAN+rVV10 is typically 20 to 40% too narrow, by our tests, and can be under half the real one."]}, "run_times": {"this_property": ["r²SCAN single point, 2 runs (6 atoms): 5 s (100 k-points) and 8 s (432 k-points) on 4 vCPUs (AMD EPYC).", "r²SCAN single point with band energies, 2 runs (6 atoms, 100 k-points): 6 s (bands at 20 k-points) and 7 s (bands at 61 k-points) on 4 vCPUs (AMD EPYC).", "r²SCAN+SOC single point with band energies, 3 runs (6 atoms, 100 k-points): from 9 s (bands at 49 k-points) to 15 s (bands at 46 k-points) on 16 vCPUs (Intel Xeon), summing to 38 s.", "r²SCAN+SOC single point with band energies, 2 runs (6 atoms, 100 k-points): 16 s (bands at 8 k-points) and 20 s (bands at 13 k-points) on 4 vCPUs (Intel Xeon).", "Gaussian-process model of a hybrid's correction to the bands, 3 runs: 1 s each on 4 vCPUs (AMD EPYC), summing to 3 s.", "HSE06+SOC single point with band energies, 2 runs (6 atoms, 49 k-points, light settings): 71 s (bands at 18 k-points) and 76 s (bands at 23 k-points) on 16 vCPUs (Intel Xeon).", "r²SCAN+SOC single point with band energies (6 atoms, 100 k-points, bands at 157 k-points): 38 s on 16 vCPUs (Intel Xeon).", "BoltzTraP2, band interpolation and Boltzmann transport, 3 runs (6 atoms, 5 bands): from 7 s to 8 s (both of those: 317 irreducible k-points) on 4 vCPUs (Intel Xeon), summing to 22 s.", "BoltzTraP2, band interpolation and search for valleys (6 atoms, 5 bands, 166 irreducible k-points): 3 s on 4 vCPUs (Intel Xeon).", "Together these used 65 vCPU-minutes."]}}